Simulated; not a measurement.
{"material": "amorphous Hf₅₈Sr₄₂ oxide", "nominal_atomic_percent": {"Hf": 22.48, "O": 61.24, "Sr": 16.28}, "how_its_cells_were_made": "The learned potential PET-MAD-S 1.6 cooled 6 melts of about 98 atoms (starting temperature 4400 to 4500 K) at 97 to 99 K/ps, with its pressure corrected to DFT's, to 45% of their starting temperature, and then to 300 K in a few ps. VASP, in r²SCAN+rVV10 without spin, then relaxed each glass's atoms and volume at 0 K. Springs kept the hot anions from pairing. So fast a quench leaves more disorder than a real glass has, and the composition may really crystallise or unmix.", "cell": "Number 3 of 6. One cell's values scatter about the glass's.", "atoms_in_the_cell": {"Hf": 22, "O": 60, "Sr": 16}, "structure": {"method": "A learned potential's quench, last relaxed in r²SCAN+rVV10 by our DFT code.", "cubic_cell_side_angstrom": 11.311, "positions_angstrom": {"Hf": [[5.86, 10.05, 11.04], [3.12, 2.12, 7.21], [0.21, 9.3, 0.23], [8.49, 4.12, 0.93], [3.79, 4.93, 5.07], [9.03, 10.89, 5.87], [8.65, 2.58, 7.1], [5.52, 8.34, 4.33], [0.83, 1.58, 5.19], [9.57, 5.49, 6.58], [6.44, 5.24, 3.3], [11.22, 5.86, 0.2], [7.59, 10.43, 2.93], [3.01, 3.97, 1.99], [0.31, 2.03, 1.45], [4.47, 7.8, 7.66], [11.25, 3.54, 9.34], [11.03, 10.14, 3.33], [9.1, 7.92, 4.85], [5.84, 2.41, 9.78], [2.97, 8.61, 10.11], [6.12, 4.7, 7.48]], "O": [[3.67, 5.39, 0.88], [2.48, 8.73, 7.98], [9.47, 8.81, 2.97], [7.61, 6.72, 4.07], [9.83, 5.54, 1.74], [10.51, 9.52, 5.31], [6.04, 6.64, 7.89], [0.94, 5.24, 9.9], [4.26, 8.56, 0.32], [6.53, 0.36, 9.91], [2.41, 5.18, 3.55], [7.47, 10.82, 1.0], [7.66, 9.52, 5.03], [4.56, 11.27, 0.64], [6.96, 5.59, 1.31], [6.0, 4.69, 5.34], [9.34, 3.77, 5.55], [6.69, 2.53, 7.79], [8.92, 7.4, 6.86], [4.64, 3.75, 3.28], [11.29, 11.28, 1.53], [6.41, 8.84, 2.64], [0.99, 4.29, 1.32], [7.08, 8.43, 10.75], [4.82, 6.49, 3.81], [10.27, 10.17, 10.28], [4.25, 1.55, 8.78], [7.78, 1.2, 5.86], [3.83, 9.12, 3.78], [10.26, 7.63, 11.17], [7.42, 3.57, 2.76], [10.36, 1.23, 6.11], [8.83, 10.6, 7.77], [0.94, 8.96, 2.22], [6.42, 0.52, 3.47], [1.49, 7.61, 11.2], [9.86, 4.55, 10.65], [5.56, 4.4, 9.36], [9.62, 2.53, 1.42], [5.12, 9.02, 6.22], [4.84, 9.34, 9.16], [1.29, 11.21, 4.19], [7.36, 2.84, 11.12], [2.36, 1.97, 1.73], [2.19, 3.06, 5.45], [0.08, 2.42, 3.5], [11.01, 4.83, 7.66], [4.22, 0.8, 6.14], [1.74, 2.87, 8.64], [9.79, 2.21, 8.67], [1.76, 10.2, 10.59], [4.44, 2.79, 11.22], [4.21, 3.86, 6.88], [3.45, 6.49, 6.3], [10.49, 6.46, 5.02], [9.35, 11.29, 3.65], [0.3, 2.02, 10.74], [8.12, 4.58, 7.65], [3.54, 6.78, 9.29], [1.64, 0.72, 6.88]], "Sr": [[1.45, 6.53, 7.79], [8.9, 0.83, 10.85], [3.21, 4.48, 9.94], [2.81, 10.1, 5.88], [2.94, 10.77, 2.26], [0.01, 4.83, 3.58], [11.25, 0.14, 8.49], [2.96, 7.37, 2.16], [2.79, 1.13, 10.62], [8.98, 2.23, 3.78], [5.85, 1.83, 1.59], [5.96, 11.11, 7.59], [5.6, 6.49, 10.78], [8.3, 7.58, 1.36], [5.72, 2.16, 5.02], [8.8, 8.54, 9.11]]}}, "density": {"method": "The volume that VASP's r²SCAN+rVV10 gave after the learned potential's quench.", "known_error": "It was 4% from the measured density (root mean square) in 45 oxide glasses and dense films.", "g_per_cm3": 7.22}, "thermal_conductivity": {"method": "Calculated by the harmonic theory of Allen and Feldman, in r²SCAN+rVV10 without spin, by our plane-wave PAW DFT code. That relaxed the cell's atoms again at its volume, to 0.003 eV/Å, and found its force constants by perturbation theory, at 500 eV and Γ. They were interpolated to 4×4×4 wavevectors, with the long-ranged forces of the Born charges. A mode's diffusivity sums its couplings to the others by the heat flux, and we gave that sum's delta function a Gaussian's standard deviation of 0.98 meV, which is four spacings of the lower half of the modes. The modes have Bose–Einstein statistics, and the structure is frozen at every temperature. Anharmonicity, the long free paths of sound waves, any electrons' heat and a film's interfaces are left out.", "known_error": "It usually reads low, and it failed its check on films. For about 55 bulk oxide glasses at room temperature, it gave a median 0.8 of the measured value, and 0.65 to 1.1 for eight in ten. About a quarter of those were measured as diffusivities, which we multiplied by our own heat capacities. For 19 oxide and nitride films the median was 0.8 too, but that range was 0.5 to 1.6, and it predicted the changes between one laboratory's films no better than assuming none. In–Zn and In–Ga–Zn oxides read 0.45 to 0.75, and no oxide of Hf or Zr could be checked. Other temperatures are nearly unchecked, and the cold values can be much lower still, as Si₃N₄'s was at 100 K.", "cautions": ["Some of these results are doubtful; see the notes after them."], "at_300_k_w_per_m_k": 0.695, "along_x_y_and_z_at_300_k_w_per_m_k": [0.695, 0.688, 0.703], "by_temperature_w_per_m_k": {"100 K": 0.381, "150 K": 0.505, "200 K": 0.592, "250 K": 0.653, "300 K": 0.695, "400 K": 0.746, "500 K": 0.774, "600 K": 0.79}, "notes_on_the_results": {"cautions": ["In this cell, the Bragg reflections are near or over our limit for a glass, so there may be some crystalline order."]}}, "dielectric_response": {"method": "Perturbation theory in r²SCAN+rVV10 by our DFT code, on a shifted 2×2×2 mesh, with the ions' part from the harmonic modes at Γ. One soft mode can dominate that part in a cell.", "known_error": "These weren't themselves checked against measurements. In 356 oxide cells both constants were a median 2% above those of a method in VASP, whose static constant erred by about 25% against measured oxides. That one was 1.6 to 1.8 times too high for five of nine films with much La or Zr, and only 0.4 to 0.6 of the four highest measured constants, those of Nb₂O₅, SrTa₂O₆, LaLuO₃ and a bismuth borate.", "electronic_dielectric_constant": 3.74, "static_dielectric_constant": 17.0, "mean_born_charges_e": {"Hf": 4.67, "O": -2.38, "Sr": 2.52}}, "run_times": ["r²SCAN+rVV10 relaxation, perturbation theory with a field and Allen–Feldman sums in our DFT code (98 atoms): 875 s on 16 vCPUs (AMD EPYC)."]}